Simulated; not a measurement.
{"formula": "SrNb0.75Ti0.25O3", "space_group": "Pm-3m", "property": "random alloy", "of": {"alloy": "SrNb1-xTixO3", "x": 0.25}, "method": {"name": "r²SCAN on a special quasirandom cell of 80 atoms, at 0 K and without the entropy of mixing", "program": "The DFT code, and icet 4.0 for the arrangement", "known_error": "We have no test on such alloys, and in our tests on eight alloys of two metals, the mixing energy missed the measured or fitted one by 17 meV per atom on average, and by 48 in Cu–Au."}, "notes": ["Nb and Ti differ by an odd number of valence electrons. The cell has no spin and no defect to compensate that, where a real alloy may trap or compensate its carriers.", "In our tests two codes' mixing energies differed by up to 1.3 meV per atom, which here would be 0.03 eV in the interaction parameter.", "The cell holds only 4 Ti atoms, so it is a rough stand-in for a random alloy.", "The distances are means over each shared site's 6 nearest atoms."], "values": {"mixing_energy_meV_per_atom": -15.4, "interaction_parameter_eV_per_shared_site": -0.411, "formation_energy_eV_per_atom": -3.197, "density_g_per_cm3": 5.64, "volume_Å3_per_atom": 12.8, "volume_above_vegards_law_percent": -0.3, "mean_nearest_neighbour_distances_Å": {"Nb–O": 2.02, "Ti–O": 1.99}}, "structure": {"cell": {"a": 4}, "sites": [["Sr", "1a", 0, 0, 0], [{"Nb": 0.75, "Ti": 0.25}, "1b", 0.5, 0.5, 0.5], ["O", "3c", 0, 0.5, 0.5]], "relaxed_in": "r²SCAN", "starting_structure": "one between the relaxed SrNbO3 and SrTiO3, both begun in the structure of SrNbO3, which is a calculated one from the Materials Project"}, "ground_state": {"method": "r²SCAN", "program": "dft", "energy_above_hull_meV_per_atom": 0}, "notes_on_the_results": {"notes": ["The cell has no gap in r²SCAN, so HSE06 wasn't run.", "By a learned potential, SrNbO3 would distort in this structure and gain 7 meV per atom. Its energy and volume leave that out, while the alloy's cell was free to distort, so the mixing energy may be too low, and the departure from Vegard's law may be the distortion's.", "By a learned potential, SrTiO3 would distort in this structure and gain 3 meV per atom. Its energy and volume leave that out, while the alloy's cell was free to distort, so the mixing energy may be too low, and the departure from Vegard's law may be the distortion's.", "Among measured and predicted phases the hull is of SrNbO3 (Pnma) and Sr2TiNbO6 (C2/m), and lies 13 meV per atom below the end members in this structure, from which the mixing energy is taken. The alloy lies below that hull.", "The mixing energy takes the end members on their usual meshes, and would be −14.2 meV per atom with them on the cell's own k-points. In our tests on small cells of metals, the k-points left errors of up to 4 meV per atom in the mixing energy.", "Neither end member was found to have moments, and the cell was calculated without spin. Another cell, which was started with parallel spins on Nb, gave a mixing energy of −15.4 meV per atom, at x = 0.25.", "The structure is the supercell's average, in SrNbO3's symmetry, and the atoms lie up to 0.28 Å from its sites. A learned potential took the relaxation's first steps, and DFT finished it.", "The formation energy is relative to fcc Sr (ferromagnetic in r²SCAN, unlike the real metal; the moments lower that metal by about 8 meV per Sr atom), bcc Nb, ω-Ti (lower in r²SCAN than its usual form) and O₂ molecules."]}, "run_times": {"this_property": ["r²SCAN single point, 12 runs: from 3 s (5 atoms, 250 k-points, light settings) to 10 s (10 atoms, 216 k-points, spin-polarised, light settings) on 4 vCPUs (AMD EPYC), summing to 62 s.", "r²SCAN relaxation (5 atoms, 9×9×9 k-mesh, 6 steps): 7 s on 4 vCPUs (AMD EPYC).", "r²SCAN single point with band energies (5 atoms, 686 k-points, bands at 140 k-points): 4 s on 4 vCPUs (AMD EPYC).", "The learned potential PET-MAD, first guess at the structure, which DFT may not use (5 atoms): 11 s on 4 vCPUs (AMD EPYC).", "r²SCAN single point, 4 runs (5 atoms): from 6 s (12×12×12 k-mesh) to 10 s (128 k-points, spin-polarised) on 4 vCPUs, summing to 32 s.", "r²SCAN single point, 3 runs (80 atoms, 108 k-points): from 7.0 min to 17 min (spin-polarised) on 16 vCPUs (Intel Xeon), summing to 35 min.", "r²SCAN relaxation (5 atoms, 128 k-points, 6 steps): 7 s on 4 vCPUs (Intel Xeon).", "r²SCAN relaxation, 3 runs (80 atoms, 60 k-points, 6 steps): from 13 min to 28 min (spin-polarised) on 16 vCPUs (Intel Xeon), summing to 61 min.", "r²SCAN single point with band energies, 2 runs (5 atoms, 128 k-points): 5 s (bands at 44 k-points) and 7 s (bands at 4 k-points) on 4 vCPUs (Intel Xeon).", "The learned potential PET-OMat, relaxations of the shaken end members, with the choice of their supercell (80 atoms): 59 s on 4 vCPUs (Intel Xeon).", "icet and the learned potential PET-OMat, search for a special quasirandom structure, and its relaxation to start DFT from (80 atoms): 77 s on 4 vCPUs (AMD EPYC).", "Together these used 26 vCPU-hours.", "Its runs, timed or not, include those on its pure end members."]}}